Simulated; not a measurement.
{"formula": "Al6(BO3)5F3", "space_group": "P6_3/m", "property": "spin–orbit splittings at the band edges", "method": {"name": "r²SCAN with spin–orbit coupling", "program": "dft", "known_error": "In our tests on 11 semiconductors with no atom heavier than tellurium, r²SCAN's split-off energies were typically 5% under the measured ones (in Carrier and Wei, arXiv:cond-mat/0403409), while its gaps are usually too narrow, and its spin splittings have had only one test against measurement (Sakano et al., arXiv:1205.3005)."}, "notes": ["The bands, and so the gap, were made self-consistent with spin–orbit coupling, with no atom moved.", "The crystal has an inversion, which with time reversal keeps every level twofold, so no band's spins are split.", "The remaining notes are on the crystal's structure and ground state.", "The gap in r²SCAN is typically 20 to 30% too narrow, by our tests."], "values": {"r²SCAN_gap_without_the_coupling_eV": 7.03, "r²SCAN_gap_with_the_coupling_eV": 7.03, "valence_top_at": "M", "conduction_bottom_at": "Γ", "valence_spin_splitting_meV": 0, "valence_spin_splitting_coefficient_α_eV_Å": 0, "conduction_spin_splitting_meV": 0, "conduction_spin_splitting_coefficient_α_eV_Å": 0}, "structure": {"cell": {"a": 8.558, "c": 8.172}, "sites": [["Al", "12i", 0.0152, 0.3525, 0.0753], ["B", "4f", "1/3", "2/3", 0.5543], ["B", "6h", 0.2335, 0.231, 0.25], ["O", "6h", 0.3029, 0.1167, 0.25], ["O", "12i", 0.0884, 0.8035, 0.1017], ["O", "12i", 0.1501, 0.561, 0.5545], ["F", "6h", 0.1128, 0.5001, 0.25]], "relaxed_in": "r²SCAN", "starting_structure": "a measured one from the Crystallography Open Database"}, "ground_state": {"method": "r²SCAN", "program": "dft", "energy_above_hull_meV_per_atom": 0, "magnetic_order": "none"}, "notes_on_the_results": {"notes": ["Without the coupling, neither edge is a threefold level that lies clear of the other bands, so no split-off energy is given."]}, "run_times": {"this_property": ["r²SCAN+SOC single point with band energies (58 atoms, 3×3×3 k-mesh, with a search for the band edges over many further k-points): 27 s on 16 vCPUs (AMD EPYC)."]}}